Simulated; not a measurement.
{"material": "amorphous Sb₂₈Ge₈Te₆₄", "family": "selector and phase-change alloys", "design": {"base": "Te", "second": "Sb", "second_percent": 28, "third": "Ge", "third_percent": 8, "fourth": null, "fourth_percent": 0}, "nominal_atomic_percent": {"Ge": 8.0, "Sb": 28.0, "Te": 64.0}, "method": "One cell of this glass, which learned potentials quenched from the melt and DFT then relaxed. One cell's values scatter about the glass's. The melts were cooled under a load, which was chosen to bring six trial glasses near their measured densities. So fast a quench leaves more disorder than a real glass has, and the composition may really crystallise or unmix. The cells were relaxed in r²SCAN+rVV10 at one k-point, without spin, first by VASP and then more tightly by our DFT code, which moved this cell's atoms by up to 0.09 Å. The density, the neighbours, the spectrum and HSE06's levels are our DFT code's, of the cells as it left them. The moduli, the formation energy and any dielectric constant are VASP's, of the cells as VASP had left them. A cell counts as relaxed if no force is over 0.15 eV/Å. A learned potential proposes how the ions follow a strain or a field, and directions in which it slides are pinned. That can leave one cell's modulus a fifth too high. The moduli are Voigt's averages, an upper bound. Neighbours are counted within 0.4 Å of the sum of their covalent radii but not across four-membered rings, and their means are over the atoms. The mean bond length averages each kind of bond's median. The formation energy is from the elements' crystals and molecules, whose runs had their own cutoff and k-meshes, with no correction. The electrons' responses are plain r²SCAN's. The spectrum is our DFT code's, of independent electrons on a 2×2×2 mesh, with the empty bands raised by HSE06's shift. Tauc's line is fitted where α is 100,000 to 400,000 per cm. The index is at 1550 nm, from that spectrum alone. The index leaves out the defects' absorption, below the Tauc gap or under 0.25 eV in r²SCAN. From that cut up to the foot of the range of Tauc's fit, or to 0.2 eV above the cut if that is higher, ε₂ is capped by a curve of Tauc's form, (1 − cut/E)², which is scaled to meet the spectrum there, so that ε₂ falls to zero with no step. That shape is a choice. The cut, and the share of ε₂ that the cap keeps, are the whole glass's. A nearly gapless cell's index can be a fifth from the others'. In plain r²SCAN this cell's gap is 0.29 eV at Γ, but 0.14 eV on the spectrum's mesh, so a gap at Γ overstates its band gap.", "check_against_measurements": {"summary": "Against measurements on chalcogenide films and glasses, this method's mean error, and its root-mean-square error in a change, were: density 3% low and 4% (32 cases, and 1 with no value); Young's modulus 14% low and 20% (32 cases); index 7% high and 11% (18 cases); dielectric constant κ 4% high and 24% (8 cases, and 2 with no value); Tauc gap 22% low and 29% (27 cases). Over amorphous materials of all sorts, they were 1% high and 2% for 50 bond lengths, and 1% high and 13% for 53 coordination numbers. Between like materials the Tauc gap did no better than predicting no change. There were too few cases to judge dielectric constant κ. No formation energy or thermal conductivity was compared. The check didn't have the cap on the spectrum, or our DFT code's relaxation, spectra and levels, so the errors with those are untested.", "properties": {"density": {"bar": "met", "least_change_taken_as_resolved": "10%"}, "Young's modulus": {"bar": "missed, with an error in a change of 20%, against a bar of 13% and 44% for predicting no change", "least_change_taken_as_resolved": "22%"}, "refractive index": {"bar": "missed, with an error in a change of 11%, against a bar of 3.5% and 22% for predicting no change", "least_change_taken_as_resolved": "13%"}, "mean bond length": {"bar": "missed, with an error in a change of 2.7% among films, against a bar of 2% and 22% for predicting no change", "least_change_taken_as_resolved": "4%"}, "mean coordination number": {"bar": "missed, with an error in a change of 13% (15% among films), against a bar of 10% and 69% for predicting no change", "least_change_taken_as_resolved": "17%"}}, "failed": {"Tauc gap, between like materials": "an error in a change of 29%, against a bar of 9% and 24% for predicting no change"}}, "atoms_in_the_cell": {"Ge": 8, "Sb": 28, "Te": 64}, "density_g_per_cm3": 5.808, "youngs_modulus_gpa": null, "mean_coordination": 2.68, "mean_bond_length_angstrom": 2.851, "formation_energy_ev_per_atom": 0.014, "refractive_index": 4.915, "tauc_gap_ev": 0.647, "bulk_modulus_gpa": null, "shear_modulus_gpa": null, "hse06_gap_between_levels_at_gamma_ev": 0.399, "failures": ["It gave no response to a field. As VASP had left it, its gap in r²SCAN is under 0.25 eV, which is too narrow for a finite field."], "structure_from_the_learned_potential": {"cubic_cell_side_angstrom": 14.964, "positions_angstrom": {"Ge": [[2.876, 5.028, 4.712], [11.04, 4.688, 6.946], [10.98, 11.188, 3.781], [9.49, 14.855, 0.16], [8.192, 13.216, 8.529], [6.229, 5.966, 14.158], [5.484, 4.753, 12.099], [8.427, 7.235, 7.39]], "Sb": [[14.867, 12.588, 8.096], [6.732, 3.962, 6.282], [2.904, 11.006, 5.647], [0.68, 14.165, 12.395], [0.19, 12.21, 3.842], [2.184, 0.178, 1.4], [5.889, 8.296, 4.826], [9.004, 9.84, 6.675], [10.149, 12.036, 11.494], [6.251, 1.493, 9.515], [9.818, 4.187, 10.413], [13.182, 1.076, 1.01], [13.415, 10.043, 0.827], [13.806, 3.922, 4.002], [1.78, 8.775, 8.962], [14.054, 3.485, 12.034], [2.478, 4.386, 0.345], [0.549, 7.988, 12.438], [5.759, 13.156, 1.643], [9.022, 2.291, 2.919], [9.851, 8.626, 0.281], [5.814, 8.722, 10.477], [9.576, 3.695, 14.304], [3.702, 12.515, 9.502], [12.887, 1.207, 7.285], [14.866, 5.065, 8.09], [4.213, 9.325, 13.639], [1.777, 1.409, 9.109]], "Te": [[1.275, 11.196, 10.569], [9.925, 8.75, 4.142], [4.389, 13.954, 14.26], [3.675, 13.795, 3.465], [11.759, 11.981, 8.997], [0.501, 1.668, 14.015], [14.201, 7.518, 9.907], [8.115, 10.774, 9.523], [3.261, 0.045, 11.261], [1.967, 10.988, 14.343], [12.439, 13.162, 13.09], [6.783, 14.467, 12.62], [7.692, 3.199, 12.2], [8.89, 5.628, 5.264], [14.158, 0.193, 10.243], [1.038, 5.715, 3.014], [9.316, 14.656, 10.443], [7.155, 9.238, 2.41], [8.334, 12.67, 14.134], [11.4, 2.406, 5.212], [11.224, 5.345, 12.701], [6.231, 6.315, 8.333], [12.465, 3.826, 1.369], [5.326, 11.237, 11.9], [7.216, 8.172, 13.03], [0.353, 2.48, 6.553], [13.248, 10.187, 12.623], [13.023, 6.205, 5.857], [4.149, 6.687, 0.676], [12.48, 3.457, 9.223], [4.839, 10.464, 1.389], [10.678, 14.84, 2.539], [3.199, 8.645, 4.132], [5.902, 14.19, 7.783], [10.305, 6.74, 9.158], [8.123, 12.881, 4.197], [1.473, 3.95, 10.557], [4.43, 9.977, 7.913], [0.379, 9.999, 6.708], [10.708, 9.061, 12.486], [10.576, 11.288, 1.069], [1.056, 8.758, 0.741], [7.457, 1.424, 0.663], [7.01, 1.51, 4.637], [8.129, 5.531, 0.978], [4.085, 2.917, 13.456], [14.586, 13.029, 1.193], [2.513, 6.036, 7.123], [13.323, 13.47, 5.635], [0.114, 1.187, 3.182], [11.695, 9.542, 7.7], [3.266, 2.424, 4.668], [9.841, 13.134, 6.458], [4.266, 3.012, 8.281], [8.538, 2.46, 8.108], [2.301, 13.871, 7.195], [3.374, 7.335, 11.377], [12.217, 7.43, 1.1], [11.124, 0.852, 13.29], [6.242, 11.412, 5.655], [4.08, 2.474, 1.939], [14.871, 5.644, 13.821], [13.515, 9.884, 3.701], [5.353, 5.523, 3.952]]}}, "structure_relaxed_by_dft": {"cubic_cell_side_angstrom": 15.148, "positions_angstrom": {"Ge": [[2.916, 5.181, 4.75], [11.236, 4.788, 7.039], [11.097, 11.294, 3.829], [9.566, 15.042, 0.228], [8.285, 13.438, 8.669], [6.197, 5.97, 14.22], [5.367, 4.662, 12.257], [8.564, 7.287, 7.509]], "Sb": [[15.065, 12.728, 8.168], [6.783, 4.049, 6.413], [2.88, 11.154, 5.714], [0.664, 14.388, 12.561], [0.196, 12.383, 3.912], [2.214, 0.151, 1.405], [5.938, 8.336, 4.903], [9.101, 9.889, 6.757], [10.224, 12.184, 11.603], [6.461, 1.501, 9.693], [9.905, 4.194, 10.521], [13.357, 1.065, 1.091], [13.611, 10.055, 0.984], [14.114, 3.942, 4.06], [1.87, 8.9, 9.009], [14.193, 3.455, 12.17], [2.434, 4.457, 0.377], [0.389, 8.001, 12.474], [5.865, 13.293, 1.749], [9.108, 2.301, 2.91], [10.002, 8.924, 0.039], [6.026, 8.74, 10.612], [9.592, 3.765, 14.442], [3.783, 12.609, 9.552], [12.962, 1.276, 7.374], [15.074, 5.023, 8.13], [4.16, 9.362, 13.673], [1.906, 1.394, 9.287]], "Te": [[1.349, 11.329, 10.542], [10.145, 8.802, 4.264], [4.5, 14.01, 14.535], [3.705, 14.01, 3.464], [12.016, 12.019, 9.283], [0.404, 1.655, 14.165], [14.395, 7.635, 9.924], [8.193, 10.982, 9.6], [3.263, 15.038, 11.467], [1.85, 10.868, 14.303], [12.46, 13.476, 13.208], [6.83, 14.599, 12.894], [7.661, 3.234, 12.339], [8.953, 5.689, 5.379], [14.461, 0.153, 10.296], [1.042, 5.882, 3.062], [9.322, 14.865, 10.606], [7.345, 9.418, 2.593], [8.402, 12.846, 14.416], [11.553, 2.536, 5.311], [11.262, 5.356, 12.824], [6.323, 6.389, 8.405], [12.674, 3.812, 1.519], [5.325, 11.252, 11.95], [7.406, 8.0, 13.019], [0.343, 2.409, 6.71], [13.616, 10.257, 12.917], [13.292, 6.231, 5.967], [4.105, 6.751, 0.541], [12.587, 3.496, 9.313], [5.179, 10.573, 1.246], [10.792, 15.055, 2.596], [3.334, 8.839, 4.113], [6.018, 14.413, 7.809], [10.416, 6.742, 9.32], [8.298, 13.397, 4.424], [1.438, 3.907, 10.716], [4.463, 10.144, 7.896], [0.384, 10.119, 6.804], [11.093, 9.252, 12.45], [10.713, 11.465, 1.112], [1.068, 8.883, 0.965], [7.53, 1.428, 0.696], [7.06, 1.669, 4.658], [8.095, 5.551, 0.871], [4.043, 2.873, 13.738], [15.033, 13.138, 1.242], [2.523, 6.043, 7.187], [13.538, 13.706, 5.663], [0.164, 1.215, 3.194], [11.722, 9.681, 7.861], [3.271, 2.583, 4.697], [10.012, 13.414, 6.672], [4.458, 3.107, 8.658], [8.617, 2.532, 8.18], [2.313, 14.002, 7.303], [3.544, 7.488, 11.361], [12.209, 7.561, 1.014], [11.255, 0.849, 13.553], [6.336, 12.002, 5.73], [4.042, 2.625, 1.95], [14.853, 5.681, 13.899], [13.651, 10.074, 3.881], [5.416, 5.676, 3.997]]}}, "structure_as_vasp_had_left_it": {"cubic_cell_side_angstrom": 15.147, "positions_angstrom": {"Ge": [[2.91, 5.193, 4.744], [11.233, 4.781, 7.051], [11.056, 11.307, 3.802], [9.571, 15.026, 0.222], [8.273, 13.419, 8.678], [6.203, 5.993, 14.236], [5.38, 4.718, 12.24], [8.565, 7.28, 7.521]], "Sb": [[15.062, 12.709, 8.201], [6.778, 4.042, 6.425], [2.884, 11.162, 5.697], [0.657, 14.353, 12.539], [0.187, 12.426, 3.929], [2.232, 0.17, 1.39], [5.958, 8.325, 4.892], [9.1, 9.883, 6.764], [10.23, 12.163, 11.619], [6.436, 1.488, 9.706], [9.916, 4.189, 10.552], [13.352, 1.05, 1.077], [13.614, 10.089, 0.997], [14.107, 3.946, 4.052], [1.883, 8.873, 8.984], [14.169, 3.466, 12.175], [2.418, 4.479, 0.358], [0.431, 8.031, 12.464], [5.877, 13.305, 1.729], [9.119, 2.286, 2.917], [10.029, 8.857, 0.021], [6.015, 8.754, 10.621], [9.596, 3.746, 14.469], [3.785, 12.615, 9.546], [12.977, 1.248, 7.359], [15.058, 5.02, 8.155], [4.161, 9.373, 13.699], [1.897, 1.383, 9.264]], "Te": [[1.348, 11.318, 10.543], [10.12, 8.803, 4.245], [4.506, 14.04, 14.518], [3.723, 14.018, 3.462], [12.009, 12.01, 9.275], [0.398, 1.631, 14.147], [14.395, 7.634, 9.929], [8.199, 10.953, 9.611], [3.261, 15.038, 11.458], [1.852, 10.905, 14.325], [12.475, 13.442, 13.204], [6.859, 14.606, 12.847], [7.665, 3.255, 12.354], [8.958, 5.684, 5.387], [14.444, 0.114, 10.263], [1.032, 5.903, 3.057], [9.315, 14.853, 10.618], [7.346, 9.422, 2.564], [8.393, 12.832, 14.393], [11.552, 2.539, 5.308], [11.271, 5.363, 12.862], [6.309, 6.395, 8.4], [12.679, 3.811, 1.495], [5.313, 11.266, 11.952], [7.384, 8.066, 13.068], [0.349, 2.415, 6.697], [13.628, 10.311, 12.938], [13.279, 6.234, 5.969], [4.102, 6.773, 0.559], [12.596, 3.484, 9.327], [5.145, 10.579, 1.255], [10.803, 15.032, 2.596], [3.34, 8.821, 4.121], [6.013, 14.412, 7.817], [10.405, 6.747, 9.35], [8.305, 13.378, 4.413], [1.424, 3.899, 10.707], [4.463, 10.138, 7.891], [0.395, 10.101, 6.792], [11.132, 9.241, 12.432], [10.691, 11.426, 1.074], [1.079, 8.916, 0.994], [7.53, 1.411, 0.703], [7.059, 1.66, 4.661], [8.086, 5.537, 0.9], [4.034, 2.919, 13.7], [15.035, 13.141, 1.24], [2.527, 6.034, 7.199], [13.493, 13.72, 5.682], [0.164, 1.219, 3.187], [11.728, 9.659, 7.861], [3.264, 2.588, 4.679], [10.011, 13.406, 6.684], [4.44, 3.095, 8.633], [8.607, 2.536, 8.209], [2.305, 13.996, 7.291], [3.529, 7.47, 11.374], [12.257, 7.559, 1.045], [11.252, 0.849, 13.549], [6.343, 11.965, 5.707], [4.04, 2.636, 1.927], [14.888, 5.702, 13.883], [13.643, 10.109, 3.9], [5.421, 5.663, 3.993]]}}, "notes_on_the_results": {"why_null": "Values of youngs_modulus_gpa, bulk_modulus_gpa and shear_modulus_gpa that aren't known to be sound are left out."}, "run_times": ["melt and quench on a learned NEP in LAMMPS, and an anneal on PET-MAD-S 1.6, 6 runs (100 atoms): 879 to 1,218 s each on 4 vCPUs (AMD EPYC).", "r²SCAN+rVV10 relaxation in our DFT code, 5 runs (100 atoms): 134 to 340 s each on 8 vCPUs (AMD EPYC, Intel Xeon).", "r²SCAN optical spectrum and HSE06 levels in our DFT code, 5 runs (100 atoms): 132 to 189 s each on 16 vCPUs (AMD EPYC)."]}